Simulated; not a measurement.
{"formula": "Mg2CuAg5", "space_group": "Pbam", "property": "orbital make-up of the electronic states", "method": {"name": "r²SCAN, with Löwdin's projections of the states", "program": "our DFT code", "known_error": "In our tests on 61 crystals, our DFT code and VASP agreed within 0.05 eV on a centre and 1 point on a share nine times in ten, but another choice of orbitals often changes a share by 10 to 60% of itself, and typically moves a centre by 0.1 eV, or by 0.3 for an early metal's d and 0.7 for a metal's p."}, "notes": ["Our DFT code projects the states on free atoms' orbitals, made orthogonal by Löwdin's method, and our own script averages over energy, so counts and shares are approximate.", "A shell's centre is the mean energy of the middle 80% of its filled states, over all its element's atoms, and its marks are the means around their 10% and 90% points. Its count includes its share of the bonds, so a formally empty shell has one too.", "Energies are from the Fermi level, and states are counted down to −12 eV. A shell may have gaps between its marks, so its centre is a mean and needn't be a level. Weight in a distant band can pull a mark far out, and the centre too.", "Densities of states are of both spins, and are converged to about 5%, except beside narrow peaks and in dips. Those at the Fermi level are averaged over about 0.1 eV, so beside a steep edge they take in its tail."], "caution": "Some of these results are doubtful; see the notes after them.", "structure": {"cell": {"a": 5.736, "b": 11.454, "c": 4.071}, "sites": [["Mg", "4g", 0.2443, 0.3755, 0], ["Cu", "2b", 0, 0, 0.5], ["Ag", "2d", 0, 0.5, 0.5], ["Ag", "4g", 0.2353, 0.119, 0], ["Ag", "4h", 0.0111, 0.7546, 0.5]], "relaxed_in": "r²SCAN", "starting_structure": "a calculated one from the Alexandria database"}, "values": {"filled_shells": {"Cu 3d": {"electrons_per_atom": 9.8, "centre_eV": -2.69, "lower_mark_eV": -3.7, "upper_mark_eV": -2.3}, "Ag 4d": {"electrons_per_atom": 9.9, "centre_eV": -5.22, "lower_mark_eV": -6.3, "upper_mark_eV": -4.0}}, "states_at_the_fermi_level_per_eV_per_atom": 0.3, "mean_states_per_eV_per_atom_in_ranges_from_the_fermi_level": {"−1.5 to 0 eV": 0.27, "−0.3 to 0 eV": 0.27, "0 to 0.3 eV": 0.3, "0 to 1.5 eV": 0.27}, "shares_at_the_fermi_level_percent": {"Ag 4d": 8, "Cu 3d": 3, "the rest": 88}, "states_at_the_fermi_level_per_eV_per_atom_of_its_element": {"Cu 3d": 0.083, "Ag 4d": 0.04}}, "ground_state": {"method": "r²SCAN", "program": "our DFT code", "energy_above_hull_meV_per_atom": 41, "magnetic_order": "none"}, "notes_on_the_results": {"notes": ["Within 1.5 eV of the Fermi level the density of states, per eV and atom and averaged over about 0.1 eV, is highest (0.34) at −0.65 eV. Within 1.5 eV of the Fermi level it is lowest (0.18) at −1.30 eV.", "The rest of the states lies in shells that aren't named, such as most elements' outer s, or in no orbital, as between the atoms. At the Fermi level it is so large that the named shells are a poor description. Most metals' empty p shells aren't projected on, so their neighbours' counts and shares take in part of that weight."]}, "run_times": {"this_property": ["Our DFT code, r²SCAN single point with density of states (16 atoms, 162 k-points, 1,152-point k-mesh for the density of states): 56 s on 16 vCPUs (Intel Xeon)."]}}